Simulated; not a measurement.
{"property": "XPS core-level shifts at a defect", "host": "α-quartz SiO₂", "formula": "SiO2", "space_group": "P3_221", "defect": "an interstitial C", "symbol": "C_i(0)", "charge": 0, "series": ["Core-level shifts of C in α-quartz SiO₂", "Core-level shifts of the host's atoms around an interstitial guest in α-quartz SiO₂"], "method": "Every value is calculated by DFT, and not measured, in the plane-wave PAW program VASP 6.6.1. The cell has 144 sites, on a lattice from r²SCAN in our DFT code, with one mean-value k-point, a cutoff of 410 eV and the PAW files C, O and Si_GW. The start is the lowest state of this charge in an earlier search of many sites, shapes and spins, in r²SCAN and HSE06. Its relaxation is in the meta-GGA r²SCAN, as a closed shell. That state's bonds, charges and core levels are used to choose at most three atoms, within 5.5 Å of the defect. On that structure, r²SCAN, the screened hybrid HSE06 and the GGA PBEsol give each one's binding energy as the difference of two total energies (ΔSCF), without and with a whole core hole. Its electron leaves the cell, the valence electrons relax, and the atoms and the other core electrons are held. The hole has no spin, and there is no spin–orbit coupling. Such an energy holds a constant of the PAW file, so only its shift is given, from a reference in the same supercell. Our own code aligns each cell with the perfect one by its far atoms' core levels, and takes out the potential of a charged defect's images, as Kumagai and Oba's point charges (Phys. Rev. B 89, 195205) in the crystal's calculated static permittivity. Bader charges are from critic2, with the smooth valence density summed in the whole density's basins, so they can differ from all-electron ones. The warm-ups start from neutral atoms' density, which in a charged cell draws a harmless warning from VASP's mixer (BRMIX).", "definitions": "A positive shift is to a higher binding energy. It's that between two peaks of one sample, with one Fermi level, in the limit of few defects. A defect that moves the Fermi level also moves all the peaks together, which isn't counted. A charged defect's own potential is counted, with no screening by free carriers or by a nearby defect of the other sign. The initial-state part is from the Kohn–Sham core level in the ground state, and the screening part is the rest, which is negative where the electrons screen the hole better than at the reference. The final state is the one that an SCF with a closed shell reached, and there are no satellites, widths or intensities. Few atoms lie beside a dilute defect, so a shift doesn't show that its peak could be seen. A small v is a vacancy.", "lab_check": "This method missed its lab check, whose mark was a mean miss of 25%. On 36 shifts of a host's atom with one or two known bonds changed, r²SCAN's mean miss was 0.63 eV, or 56% of the measured shifts' mean size (59% in HSE06 and 52% in PBEsol). Of the 34 that were measured at 0.3 eV or more, it gave 33 the right sign and 1 almost no shift, but it gave the smaller shift of Si–H in silicon the wrong sign. All are lines of O, C, Si, Ge or As, so no metal's line was checked, and none was measured at a lone defect in a bulk crystal. They are of the same bond at a surface, at an interface or in a film, where its strain, screening and charge differ. Our shift was too large in 13 of the 14 where our defect was charged (mostly O–H), and too small in 15 of the 22 where it was neutral. On 6 shifts between two forms of a guest, mostly in heavily doped or implanted samples, r²SCAN's mean miss was 2.55 eV (89%), with every sign right. Most of that miss is from two shifts in SiO₂ between forms of opposite charge, which it made about 2.5 times too large.", "known_error": "In our tests in r²SCAN, a cell about twice as large moved 35 shifts at 16 charged defects by a mean 0.02 eV (1.5% of their mean size) and at most 0.08, and 12 shifts at 6 neutral ones by a mean 0.04 eV (6%) and at most 0.15, at a deep defect in silicon. A cutoff of 600 eV with harder PAW files for the light elements moved 20 shifts by a mean 0.01 eV (0.7%). Like atoms' core levels in the perfect cells differ by up to 0.04 eV, and mostly by under 0.01, so a shift of under 0.1 eV means little. Searching 47 defects again, with three times the random moves, found a state that was over 0.1 eV lower at 5 of their 154 stable charges (3%), all in oxides.", "notes": ["A list of an atom's neighbours stops at twelve or fourteen, and may skip mere contacts, so more atoms can lie within its range of lengths.", "In our tests on a few gas molecules, the frozen core of this PAW file for Si made Si 2p shifts about 10% larger than all-electron ΔSCF's in PySCF with bonds to F or Cl, and about 20% with bonds to O."], "lines": [{"line": "C 1s", "atom": "C2", "which": "the defect's own C", "neighbours_in_r²SCAN": "1 O at 1.24 Å and 2 Si at 1.87 Å", "Bader_charge_in_r²SCAN_e": -0.33, "against": "the line of C_Si(0) in the same crystal", "shift_eV": {"r²SCAN": -6.09, "HSE06": -6.02, "PBEsol": -5.82}, "agreement_between_methods": "The three methods agree on the sign. They span 0.27 eV, or 5% of their mean size.", "parts_in_r²SCAN_eV": {"initial_state": -5.5, "screening": -0.59}, "alignment_and_images_included_in_r²SCAN_eV": 0.1, "reference_sites_in_r²SCAN": [{"neighbours": "4 O at 1.39 to 1.40 Å", "Bader_charge_e": 2.32}]}, {"line": "O 1s", "atom": "O1", "which": "part of the defect itself, on no site of O's own or sharing one", "neighbours_in_r²SCAN": "1 C at 1.24 Å", "Bader_charge_in_r²SCAN_e": -1.09, "against": "the line of O in the perfect crystal", "shift_eV": {"r²SCAN": -0.47, "HSE06": -0.34, "PBEsol": -0.43}, "agreement_between_methods": "The three methods agree on the sign. They span 0.13 eV, or 31% of their mean size.", "parts_in_r²SCAN_eV": {"initial_state": 0.26, "screening": -0.73}, "alignment_and_images_included_in_r²SCAN_eV": 0.05, "reference_sites_in_r²SCAN": [{"neighbours": "2 Si at 1.61 to 1.62 Å", "Bader_charge_e": -1.62}]}, {"line": "Si 2p", "atom": "Si3", "which": "the Si whose bonds the defect changes most, or one of several such, which is on or near a site of its own, 1.9 Å from the nearest part of the defect", "neighbours_in_r²SCAN": "3 O at 1.61 Å and 1 C at 1.87 Å", "Bader_charge_in_r²SCAN_e": 3.11, "against": "the line of Si in the perfect crystal", "shift_eV": {"r²SCAN": -0.79, "HSE06": -0.73, "PBEsol": -0.75}, "agreement_between_methods": "The three methods agree on the sign. They span 0.06 eV, or 8% of their mean size.", "parts_in_r²SCAN_eV": {"initial_state": -0.46, "screening": -0.33}, "alignment_and_images_included_in_r²SCAN_eV": 0.05, "reference_sites_in_r²SCAN": [{"neighbours": "4 O at 1.61 to 1.62 Å", "Bader_charge_e": 3.23}]}], "structure_in_r²SCAN": {"shape": "One O lies between the sites, with 1 C at 1.24 Å, 4 Si at 2.56 to 2.98 Å and 7 O at 2.59 to 3.06 Å. One C lies on a 2-fold site of O, with 1 O at 1.24 Å and 2 Si at 1.87 Å. Those two atoms are 1.24 Å apart.", "largest_force_eV_per_Å": 0.01, "triplet_above_the_closed_shell_at_this_structure_and_k_point_eV": 1.4, "nearest_and_most_shifted_atoms": {"columns": "atom, x, y and z (Å from the defect's middle), Bader charge (e), and initial-state shift (eV; C 1s, O 1s and Si 2p) from its own site in the perfect crystal, or for one of the defect's own atoms from its reference", "rows": ["O1 0.371 0.469 0.160 -1.09 +0.26", "C2 -0.370 -0.469 -0.160 -0.33 -5.50", "Si3 0.055 -2.123 0.596 +3.11 -0.46", "Si4 -1.635 0.148 -1.391 +3.11 -0.40", "O5 2.699 1.325 -0.570 -1.61 -0.15", "O6 1.583 2.074 1.810 -1.61 -0.19", "O7 -0.955 2.641 1.181 -1.61 -0.09", "O8 -0.730 0.759 -2.586 -1.61 +0.02", "O9 1.546 -1.958 1.176 -1.62 -0.02", "O10 -2.470 1.291 -0.610 -1.61 +0.14", "Si11 0.063 2.157 2.346 +3.23 -0.03", "O12 0.004 -3.200 -0.604 -1.61 +0.07", "O13 -0.974 -2.527 1.772 -1.61 +0.16", "O14 -2.591 -1.013 -1.974 -1.62 +0.11", "O15 -0.424 0.738 2.960 -1.61 -0.03", "Si16 2.554 2.459 0.574 +3.23 -0.06", "O17 0.017 3.255 3.541 -1.61 -0.13"]}, "references": {"C_Si(0)": "One C lies on a 4-fold site of Si, with 4 O at 1.39 to 1.40 Å."}, "primitive_cell_Å": ["4.9192 0.0000 0.0000", "-2.4596 4.2602 0.0000", "0.0000 0.0000 5.4160"], "supercell_matrix": [[-2, 1, 0], [-2, -3, 0], [2, 1, 2]], "nearest_image_Å": 13}, "run_times": ["r²SCAN relaxation in VASP, with core levels and a triplet's single point, 2 runs (144 to 145 atoms): 675 to 1,260 s each on 16 vCPUs (AMD EPYC).", "r²SCAN relaxation of the perfect cell in VASP, with core levels and Bader charges (144 atoms): 271 s on 16 vCPUs (Intel Xeon).", "r²SCAN single point in VASP, and its Bader charges in critic2, 3 runs (144 to 145 atoms): 191 to 288 s each on 16 vCPUs (AMD EPYC).", "r²SCAN single points without a core hole and with each, in VASP, from a semilocal warm-up, 4 runs (144 to 145 atoms): 248 to 743 s each on 16 vCPUs (AMD EPYC, Intel Xeon).", "HSE06 single point without a core hole, in VASP, from a semilocal warm-up, 3 runs (144 to 145 atoms): 507 to 608 s each on 16 vCPUs (AMD EPYC).", "HSE06 single point with a core hole, in VASP, from a semilocal warm-up, 6 runs (144 to 145 atoms): 548 to 1,044 s each on 16 vCPUs (AMD EPYC).", "PBEsol single points without a core hole and with each, in VASP, from a semilocal warm-up, 4 runs (144 to 145 atoms): 152 to 375 s each on 16 vCPUs (AMD EPYC).", "PBEsol single point without a core hole, in VASP, from a semilocal warm-up (144 atoms): 74 s on 16 vCPUs (Intel Xeon)."]}